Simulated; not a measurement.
{"material": "LaIr₂ on 4H-SiC(0001)", "family": "contacts to silicon carbide", "design": {"semiconductor": "4H-SiC", "face": "(0001)", "contact": "LaIr2"}, "name": "LaIr₂ on 4H-SiC(0001)", "semiconductor": "4H-SiC", "semiconductor_face": "(0001)", "contact": "LaIr2", "contact_structure": "relaxed from COD 2310884", "contact_space_group": "Fd-3m", "spin": "none, so any magnetic order is left out", "terminating_element": null, "segregated_element": null, "method": "Periodic cells of alternating semiconductor and contact, each with two interfaces and its own orientation of the contact, which takes the strain. The learned potential PET-MAD chose each cell's endings and arrangement. Our DFT code then relaxed all but the semiconductor's middle in r²SCAN (PAW, 480 eV). A barrier joins r²SCAN's Fermi level to the bulk's HSE06 band edges through the electrostatic potential in that middle, with spin–orbit coupling in the valence edge. It is the named face's, and the interface energy is the mean of that face's and the opposite one's. The interface energy is against the bulk semiconductor and the strained contact, whose strain energy is the learned potential's, at the chemical potentials given, which are in the middle of any range that is left free, and against the pure element for any added atoms. That with no reservoir has each cell at the potentials that favour it least, of those that the two crystals allow. A relaxation has settled once its forces are under 0.12 eV/Å and the next step promises under 0.03 eV, or once they are under 0.35 eV/Å and two steps have gained under 0.03 eV.", "check_against_measurements": {"summary": "This method failed its comparison with measurements on such contacts. Against 8 published barriers of cleanly laid or reacted contacts on bare 6H-SiC, it was 0.39 eV off (root mean square), and 0.18 eV too high on average. Seven more, on oxygen-covered 3C-SiC, were 0.71 eV too low. Over all 15, the difference between two contacts was 0.51 eV off, which is worse than the 0.41 eV of predicting none, and had the right sign in only 12 of 23 pairs that differ by 0.2 eV or more. Most compounds, and interface energies, are unchecked. The calculated gaps are 0.11 to 0.14 eV under the measured ones in Hara's thesis (Kyoto University). So these values are this method's, and aren't known to be a real contact's.", "properties": {}}, "notes": ["with one cell, the barrier is that of the arrangement found, and another search could give a different one", "on this polar face the barrier is rough, as the potential's slope in the semiconductor's middle is followed in a straight line to the face", "every interface is clean and at 0 K; the search lets the outer 3 to 4 Å of each crystal mix, which for a reactive metal can take up most or all of the contact, as that may be only 11 Å thick", "the search is short and can miss the lowest arrangement, and the barriers have no image lowering or band bending", "the k-mesh is shifted to leave out the zone's centre, so states at a band's very edge aren't sampled; a negative barrier means that the Fermi level lies in the band, and its size is rough", "VASP supplied the band edges' small steps from the k-mesh to the true extrema, and the spin–orbit shift", "the search could add or remove outer atoms, so the element that meets the contact needn't be the one that usually ends this face"], "electron_barrier_eV": 1.71, "hole_barrier_eV": 1.43, "hse06_band_gap_eV": 3.14, "interface_energy_J_per_m2": 1.15, "interface_energy_with_no_reservoir_J_per_m2": 2.0, "values_are": "means over the cells", "cells_without_a_result": 0, "barrier_standard_error_eV": 0.27, "barrier_standard_error_is": "from the 0.27 eV by which such a contact's cells usually scatter", "chemical_potentials_against_the_elements_eV": {"Si": -0.36, "C": -0.36, "La": -1.18, "Ir": -0.59}, "cells": [{"contact_face": "(111)", "contact_strains_percent": [-2.2, -2.2], "area_angstrom2": 24.6, "formula": "C27Ir14La6Si31", "electron_barrier_eV": 1.71, "hole_barrier_eV": 1.43, "interface_energy_J_per_m2": 1.15, "rough_electron_barrier_at_the_opposite_face_eV": 1.3, "k_mesh": [6, 6, 1], "largest_force_eV_per_angstrom": 0.097, "relaxation_settled": true, "thickest_mixed_layer_angstrom": 0.0, "contact_atoms": 20, "contact_atoms_over_3.6_angstrom_from_the_semiconductors": 12, "structure_from_the_learned_potential": {"lattice_angstrom": [[0.0, 5.327, 0.0], [-4.614, -2.664, 0.0], [1.175, 2.888, 40.168]], "species": ["La", "Ir", "La", "Ir", "Ir", "Ir", "Si", "Si", "Si", "C", "C", "C", "Si", "Si", "Si", "C", "C", "C", "Si", "Si", "Si", "C", "C", "C", "Si", "Si", "Si", "C", "C", "C", "Si", "Si", "Si", "C", "C", "C", "Si", "Si", "Si", "C", "C", "C", "Si", "Si", "Si", "C", "C", "C", "Si", "Si", "Si", "C", "C", "C", "Si", "Si", "Si", "C", "C", "C", "Si", "Si", "Si", "Ir", "Si", "Ir", "La", "Ir", "La", "Ir", "Ir", "Ir", "La", "Ir", "La", "Ir", "Ir", "Ir"], "cartesian_positions_angstrom": [[-0.0, 3.546, -16.7], [-3.076, 3.545, -16.105], [-1.539, 0.883, -15.562], [-4.188, -0.668, -13.761], [-3.481, 2.03, -13.761], [-1.558, 3.954, -13.763], [-1.514, 2.291, -12.243], [-2.768, 0.201, -12.243], [-0.333, 0.159, -12.244], [-1.54, 2.651, -10.39], [-0.011, 0.002, -10.389], [-3.069, 0.002, -10.389], [-3.084, 1.778, -9.762], [-4.608, -0.887, -9.761], [-1.54, 4.429, -9.761], [-3.081, 1.776, -7.878], [-4.61, -0.888, -7.878], [-1.539, 4.432, -7.878], [-1.538, 0.886, -7.245], [-4.614, 0.886, -7.237], [-3.076, 3.549, -7.236], [-1.538, 0.887, -5.354], [-3.076, -1.777, -5.349], [-4.614, 0.887, -5.35], [-4.614, -0.889, -4.721], [-1.538, 4.439, -4.721], [-3.076, 1.774, -4.722], [-4.614, -0.888, -2.836], [-1.538, 4.44, -2.836], [-3.076, 1.776, -2.836], [-3.076, 0.0, -2.205], [0.0, 0.0, -2.205], [-1.538, 2.664, -2.205], [-3.076, 0.0, -0.312], [0.0, 0.0, -0.312], [-1.538, 2.664, -0.312], [-4.614, -0.888, 0.312], [-1.538, 4.44, 0.312], [-3.076, 1.776, 0.312], [-4.614, -0.888, 2.199], [-1.538, 4.44, 2.199], [-3.076, 1.776, 2.199], [-1.538, 0.888, 2.83], [-3.076, -1.776, 2.83], [-4.614, 0.888, 2.83], [-1.537, 0.89, 4.724], [-3.075, -1.773, 4.724], [-4.612, 0.89, 4.725], [-4.614, -0.886, 5.35], [-1.537, 4.441, 5.349], [-3.074, 1.779, 5.351], [-3.073, 1.782, 7.239], [-1.538, 4.444, 7.236], [-4.615, -0.886, 7.238], [-3.078, 0.006, 7.866], [-4.614, 2.662, 7.872], [-1.535, 2.672, 7.876], [-3.09, 0.011, 9.754], [-4.613, 2.653, 9.762], [-1.525, 2.68, 9.778], [-4.608, -0.898, 10.393], [-3.061, 1.785, 10.43], [-1.555, -0.863, 10.436], [-2.194, -0.362, 12.672], [-0.104, 0.898, 12.692], [-2.688, 2.216, 12.739], [-0.256, 3.614, 14.23], [-3.459, -1.589, 14.91], [-1.863, 1.025, 15.604], [-4.193, 2.392, 17.176], [-1.885, 3.73, 17.196], [-4.196, -0.266, 17.25], [-1.898, 1.084, 18.949], [-0.358, 3.755, 19.495], [-3.437, -1.576, 20.084], [-1.12, 2.43, 21.792], [-3.436, 1.102, 21.792], [-1.135, -0.24, 21.8]]}, "structure_relaxed_in_r2scan": {"lattice_angstrom": [[0.0, 5.327, 0.0], [-4.614, -2.664, 0.0], [1.178, 2.874, 40.122]], "species": ["La", "Ir", "La", "Ir", "Ir", "Ir", "Si", "Si", "Si", "C", "C", "C", "Si", "Si", "Si", "C", "C", "C", "Si", "Si", "Si", "C", "C", "C", "Si", "Si", "Si", "C", "C", "C", "Si", "Si", "Si", "C", "C", "C", "Si", "Si", "Si", "C", "C", "C", "Si", "Si", "Si", "C", "C", "C", "Si", "Si", "Si", "C", "C", "C", "Si", "Si", "Si", "C", "C", "C", "Si", "Si", "Si", "Ir", "Si", "Ir", "La", "Ir", "La", "Ir", "Ir", "Ir", "La", "Ir", "La", "Ir", "Ir", "Ir"], "cartesian_positions_angstrom": [[0.009, 3.552, -16.665], [-3.069, 3.544, -16.124], [-1.53, 0.886, -15.575], [-4.17, -0.669, -13.761], [-3.491, 2.042, -13.761], [-1.565, 3.936, -13.769], [-1.512, 2.281, -12.249], [-2.761, 0.209, -12.247], [-0.345, 0.159, -12.249], [-1.538, 2.65, -10.386], [-0.014, 0.001, -10.385], [-3.071, 0.004, -10.384], [-3.083, 1.776, -9.762], [-4.612, -0.888, -9.762], [-1.54, 4.431, -9.761], [-3.081, 1.776, -7.875], [-4.612, -0.889, -7.874], [-1.539, 4.432, -7.873], [-1.54, 0.885, -7.246], [-4.614, 0.885, -7.24], [-3.078, 3.549, -7.24], [-1.539, 0.887, -5.35], [-3.076, -1.776, -5.348], [-4.614, 0.887, -5.347], [-4.614, -0.889, -4.723], [-1.538, 4.438, -4.723], [-3.076, 1.776, -4.723], [-4.614, -0.888, -2.836], [-1.538, 4.44, -2.836], [-3.076, 1.776, -2.836], [-3.076, 0.0, -2.205], [0.0, 0.0, -2.205], [-1.538, 2.664, -2.205], [-3.076, 0.0, -0.312], [0.0, 0.0, -0.312], [-1.538, 2.664, -0.312], [-4.614, -0.888, 0.312], [-1.538, 4.44, 0.312], [-3.076, 1.776, 0.312], [-4.614, -0.888, 2.199], [-1.538, 4.44, 2.199], [-3.076, 1.776, 2.199], [-1.538, 0.888, 2.83], [-3.076, -1.776, 2.83], [-4.614, 0.888, 2.83], [-1.538, 0.884, 4.723], [-3.076, -1.779, 4.723], [-4.613, 0.885, 4.726], [-4.615, -0.893, 5.354], [-1.539, 4.436, 5.352], [-3.073, 1.774, 5.353], [-3.072, 1.774, 7.242], [-1.541, 4.434, 7.238], [-4.617, -0.894, 7.243], [-3.08, -0.003, 7.869], [-4.615, 2.652, 7.874], [-1.535, 2.664, 7.887], [-3.089, -0.0, 9.762], [-4.613, 2.638, 9.767], [-1.528, 2.664, 9.797], [-4.607, -0.909, 10.396], [-3.064, 1.765, 10.439], [-1.555, -0.88, 10.435], [-2.216, -0.369, 12.666], [-0.118, 0.948, 12.679], [-2.712, 2.214, 12.747], [-0.272, 3.669, 14.26], [-3.463, -1.552, 14.908], [-1.86, 1.042, 15.581], [-4.182, 2.397, 17.192], [-1.871, 3.732, 17.146], [-4.178, -0.275, 17.252], [-1.881, 1.092, 18.916], [-0.356, 3.763, 19.468], [-3.428, -1.564, 20.061], [-1.129, 2.42, 21.724], [-3.437, 1.109, 21.741], [-1.129, -0.235, 21.737]]}}], "notes_on_the_results": {"notes": ["the search could add or remove atoms at the chemical potentials given, as if from a reservoir, and the interface energy includes what that gained; had the two crystals been their only source, with pure elements left over, the same cells would give 2.00 J/m², or less if those elements reacted in turn"]}, "run_times": ["structure search with the learned potential PET-MAD (78 atoms): 565 s on 16 vCPUs (AMD EPYC).", "r²SCAN relaxation in our DFT code (78 atoms): 63 s on 16 vCPUs (AMD EPYC).", "r²SCAN single point in our DFT code (78 atoms): 170 s on 16 vCPUs (AMD EPYC)."]}